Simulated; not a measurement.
{"subject": "Diffusion of one Y adatom on fcc Co(111)", "series": ["Adatoms on fcc Co(111), in which the adatom changes", "Y adatoms on metals' close-packed faces, in which the substrate's metal changes"], "substrate": "The cell has Co₆₄ and one adatom, in 10.06 × 10.06 Å at 60°, and is 21.9 Å high. It was cut from the fcc crystal (a = 3.557 Å in RPBE), with close-packed rows along x, and its lowest 32 atoms are held. In RPBE the slab's moments of over 0.3 μB are all parallel. The clean slab was relaxed in each semilocal method, also from one random shake, which found nothing lower by over 0.02 eV. No other reconstruction was tried, whatever the real face does.", "method": {"RPBE": "Plane-wave PAW in the DFT code, with a cutoff of 420 eV (the middle of a smooth one), 3 × 3 k-points centred on Γ, Gaussian smearing of 0.15 eV extrapolated to zero, and a dipole correction. Spin is collinear, with a free moment. Each site and saddle is converged to 0.03 eV/Å on DFT's own forces, and each saddle's DFT curvature along its path is negative or nearly zero, unless a doubt says otherwise. Forces had an SCF tolerance of 1e-6 eV an atom, which is looser than the default. Each energy had the default, and the program's search for lower electronic states. In a magnetic slab that search keeps the order of the slab's moments.", "r²SCAN+rVV10": "Converged in the same way at its own lattice constant (-1.5%), with a cutoff of 510 eV. RPBE's points didn't give its barriers, so it had a search of its own, from those paths.", "search": "The learned potential PET-OMat-S v1.0.0, corrected to this case's 9 RPBE points, proposed the structures. From 6 unlike places it found 2 sites and traced 2 paths between sites, and 6 exchanges with one surface atom, of which DFT followed the lowest if it came within about 0.6 eV of the hops. Every energy here is DFT's, but which sites a saddle joins, and the stability of each point in other directions, rest on that corrected potential. An exchange that DFT didn't follow can still end far below the adatom's lowest site.", "left_out": "The energies have no zero-point or thermal part, and no spin–orbit coupling. The cell is neutral, and the surface has no defects but those named."}, "known_errors": ["Against 87 measured barriers on flat faces, mostly of metals, r²SCAN+rVV10's median error is 26% (0.08 eV), more often too high than too low, which misses our mark of 20%. Between cases that share an adatom or a substrate and differ by over 0.1 eV, it has the right order in 169 of 186 pairs, with a mean error of 47% of the mean difference. The measurements have errors too, and those of different laboratories sometimes differ severalfold. On the 67 that all three have, the median errors are 25% in r²SCAN+rVV10, 26% in PBEsol and 19% in RPBE.", "Against 26 measured adsorption energies of metal atoms, nearly all on metals, r²SCAN+rVV10's median error is 26% (0.53 eV; always guessing the measured median gives 15%), and it binds too strongly in 21. That misses our mark of 10%.", "A harder search from other starts, begun on another potential, was made for 24 random cases of this sort. It changed none of 31 barriers by over 0.03 eV, and 2 more had a value in only one of the searches. Rearranged structures are only met by chance, and it met one over 0.1 eV below the usual search's lowest in 1 of those cases. In one its lowest site was 1.6 eV (20%) higher.", "In 15 random cases on flat metals, two more layers with a finer k-mesh and more vacuum changed barriers by a mean of 0.01 eV (2% of their mean size) and at most 0.03 eV, and adsorption energies by a mean of 0.04 eV (1% or less of their mean size) and at most 0.14 eV. In 1 case the larger cell gave no barrier. In one more the two cells' lowest sites were unlike structures, 2.8 eV apart.", "In 11 random cases on flat metals, a wider cell changed barriers by a mean of 0.01 eV (3% of their mean size) and at most 0.07 eV, and adsorption energies by a mean of 0.04 eV (1% of their mean size) and at most 0.11 eV. In one more the two cells' lowest sites were unlike structures, 1.1 eV apart."], "meanings": "An adsorption energy is from the clean slab and the free atom, and is negative where the atom binds. A barrier for hopping is the highest saddle on the lowest route that was found from the adatom's lowest site to a copy of it, less that site's energy. A structure counts as rearranged, and not as a site, if an atom of the slab has left its place, or if the adatom lies over 2 Å below where it would touch the slab from above (by covalent radii).", "energies_eV": {"barrier for hopping, in the easiest direction": {"RPBE": 0.046, "r²SCAN+rVV10": 0.026}, "adsorption energy": {"RPBE": -4.682, "r²SCAN+rVV10": -5.677}}, "rates_per_second": {"about": "At 25, 100, 250 and 400 °C, for crossing one copy of that saddle from the site that its barrier counts from, by transition-state theory with no tunnelling or recrossing. Every method takes RPBE's prefactors, which treat the adatom alone, on a held slab, as a quantum harmonic oscillator. The prefactors haven't been checked against measurements, and an error of 0.1 eV in a barrier changes a rate 49-fold at 25 °C and 5.6-fold at 400 °C.", "hopping, in the easiest direction": {"prefactor": "1.2e12, 1.2e12, 1.2e12, 1.2e12 (from vibrations of 1.3, 1.3 and 5.3 THz at the site, and 1.4 and 5.4 THz across the saddle)", "RPBE": "2.0e11, 2.8e11, 4.2e11, 5.3e11", "r²SCAN+rVV10": "4.3e11, 5.2e11, 6.6e11, 7.5e11"}}, "routes_in_RPBE": {"barrier for hopping, in the easiest direction": "Routes of this height span the whole plane. On the corrected potential one of them has 2 moves, of 1.2 and 1.6 Å, and advances by (1.3, 2.2) Å."}, "sites_and_saddles_in_RPBE": {"lowest site": {"place": "an hcp hollow (above an atom of the second layer)", "nearest_neighbours_A": "3 Co at 2.57", "height_over_the_clean_slab's_outermost_atom_A": 2.07, "most_displaced_atom_of_the_slab": "Co, by 0.05 Å", "adatom's_Bader_charge_e": 1.26, "adatom's_Hirshfeld_moment_muB_along_the_top_layer's": -0.47, "change_in_the_work_function_eV": -1.64, "atoms_around_the_adatom_A": "Y 0.00 0.00 0.00; Co -1.30 0.75 -2.09; Co 1.30 0.75 -2.09; Co 0.00 -1.50 -2.09; Co 0.00 2.87 -2.03; Co -2.49 -1.44 -2.03; Co 2.49 -1.44 -2.03; Co 0.00 0.00 -4.05"}, "saddle of the hop": {"energy_over_the_lowest_site_eV": 0.046, "place": "0.2 Å from a bridge", "nearest_neighbours_A": "1 Co at 2.50, 1 Co at 2.51, 1 Co at 2.85", "height_over_the_clean_slab's_outermost_atom_A": 2.08, "most_displaced_atom_of_the_slab": "Co, by 0.07 Å", "adatom's_Bader_charge_e": 1.27, "adatom's_Hirshfeld_moment_muB_along_the_top_layer's": -0.43, "change_in_the_work_function_eV": -1.65, "adatom's_rough_share_of_the_motion_along_the_path": 0.98, "atoms_around_the_adatom_A": "Y 0.00 0.00 0.00; Co 1.30 -0.22 -2.13; Co -1.32 -0.22 -2.12; Co -0.01 1.96 -2.06; Co -0.01 -2.38 -2.04; Co 2.49 1.96 -2.05; Co -2.51 1.96 -2.05; Co 2.50 -2.38 -2.06; Co -2.51 -2.38 -2.06; Co -0.01 -0.94 -4.08"}}, "in_the_other_searches": {"r²SCAN+rVV10": {"lowest site": {"place": "an fcc hollow (above no atom of the second layer)", "nearest_neighbours_A": "2 Co at 2.57, 1 Co at 2.58", "size_of_the_adatom's_moment_muB": 0.57}, "saddle of the easiest hop": {"place": "0.2 Å from a bridge", "nearest_neighbours_A": "1 Co at 2.49, 1 Co at 2.50, 1 Co at 2.82", "size_of_the_adatom's_moment_muB": 0.58}}}, "clean_surface": {"work_function_eV": {"RPBE": 4.82, "r²SCAN+rVV10": 5.2}, "top_layer's_d_band_centre_from_the_Fermi_level_eV": {"RPBE": {"Co": -1.34}}, "largest_Hirshfeld_moment_of_an_atom_muB": {"RPBE": 1.76, "r²SCAN+rVV10": 1.86}}, "free_atom": {"moment_muB": {"RPBE": 1.0, "r²SCAN+rVV10": 1.0}}, "run_times": ["r²SCAN+rVV10 relaxation of a bulk metal in the DFT code (1 atoms): 13 s on 8 vCPUs (AMD EPYC).", "r²SCAN+rVV10 relaxation of a clean slab (64 atoms): 470 s on 16 vCPUs (AMD EPYC).", "RPBE relaxation of a bulk metal in the DFT code (1 atoms): 6 s on 8 vCPUs (AMD EPYC).", "RPBE relaxation of a clean slab, 2 runs (64 atoms): 52 to 285 s each on 16 vCPUs (Intel Xeon).", "search for sites and paths on the learned potential PET-OMat-S v1.0.0 (65 atoms): 104 s on 8 vCPUs (Intel Xeon).", "RPBE single points that steer the search in the DFT code, 2 runs (65 atoms): 18 to 20 s each on one H100.", "search for sites and paths on the learned potential PET-OMat-S v1.0.0, corrected to the DFT points so far, 5 runs (65 atoms): 63 to 260 s each on 8 vCPUs (AMD EPYC, Intel Xeon).", "RPBE points that settle a minimum, and its search for lower states, in the DFT code, 2 runs (65 atoms): 36 to 44 s each on one H100.", "RPBE points that settle a saddle, and its search for lower states, in the DFT code (65 atoms): 33 s on one H100.", "RPBE single point of a clean slab, with the search for lower states, in the DFT code (64 atoms): 154 s on 16 vCPUs (AMD EPYC).", "RPBE states of a free atom in the DFT code (1 atoms): 20 s on 8 vCPUs (AMD EPYC).", "RPBE single points for the adatom's vibrations in the DFT code, 2 runs (65 atoms): 28 to 30 s each on one H100.", "r²SCAN+rVV10 single point of a clean slab, with the search for lower states, in the DFT code (64 atoms): 532 s on 16 vCPUs (Intel Xeon).", "r²SCAN+rVV10 states of a free atom in the DFT code (1 atoms): 197 s on 8 vCPUs (Intel Xeon).", "r²SCAN+rVV10 points that settle a minimum, and its search for lower states, in the DFT code, 2 runs (65 atoms): 43 to 45 s each on one H100.", "r²SCAN+rVV10 points that settle a saddle, and its search for lower states, in the DFT code (65 atoms): 67 s on one H100.", "r²SCAN+rVV10 single points that steer the search in the DFT code (65 atoms): 29 s on one H100."]}